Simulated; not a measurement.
{"formula": "Sc5S2", "space_group": "C2/c", "property": "electric field gradients and quadrupole couplings", "method": {"name": "r²SCAN", "program": "dft", "known_error": "In our tests on 74 crystals, 83 quadrupole couplings of various elements lay typically 10% from the measured ones, and within 25% four times in five, though small ones can be far off."}, "notes": ["The gradients are for atoms at rest. Vzz is the tensor's principal value of largest size. A coupling is the size of eQVzz/h, for the isotope's tabulated quadrupole moment Q (Stone, IAEA, INDC(NDS)-0833, 2021). A site's number counts its element's sites in the structure's order."], "caution": "Some of these results are doubtful; see the notes after them.", "values": {"sites": {"Sc1": {"Vzz_1e21_V_per_m2": 1.36, "asymmetry": 0.05, "Vzz_axis": "along c", "isotope": "45Sc", "quadrupole_coupling_size_MHz": 7.25, "highest_NQR_line_MHz": 1.55}, "Sc2": {"Vzz_1e21_V_per_m2": -2.79, "asymmetry": 0.72, "Vzz_axis": "at 80° to its shortest bond (to S)", "isotope": "45Sc", "quadrupole_coupling_size_MHz": 14.8, "highest_NQR_line_MHz": 3.0}, "Sc3": {"Vzz_1e21_V_per_m2": -2.9, "asymmetry": 0.67, "Vzz_axis": "at 70° to its shortest bond (to S)", "isotope": "45Sc", "quadrupole_coupling_size_MHz": 15.4, "highest_NQR_line_MHz": 3.15}, "S": {"Vzz_1e21_V_per_m2": 2.38, "asymmetry": 0.56, "isotope": "33S", "quadrupole_coupling_size_MHz": 4.0, "highest_NQR_line_MHz": 2.1}}}, "structure": {"cell": {"a": 14.944, "b": 6.071, "c": 6.316, "beta": 97.83}, "sites": [["Sc", "4e", 0, 0.0966, 0.25], ["Sc", "8f", 0.0987, 0.4421, 0.9179], ["Sc", "8f", 0.2202, 0.1228, 0.2882], ["S", "8f", 0.1153, 0.1761, 0.5955]], "relaxed_in": "r²SCAN", "starting_structure": "a calculated one from the Alexandria database"}, "ground_state": {"method": "r²SCAN", "program": "dft", "energy_above_hull_meV_per_atom": 95, "magnetic_order": "none"}, "notes_on_the_results": {"notes": ["At S, a coarser mesh of k-points may change the gradient by up to a quarter, or by 0.04 × 10²¹ V/m² where it is small."]}, "run_times": {"this_property": ["r²SCAN single point with electric field gradients, 2 runs (14 atoms): 13 s (360 k-points) and 15 s (720 k-points) on 16 vCPUs (AMD EPYC)."]}}